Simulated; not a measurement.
{"formula": "SrB2O4", "space_group": "Pbcn", "property": "point defect", "of": {"defect": "Sr vacancy"}, "method": {"name": "r²SCAN supercell at one k-point, searched from several starting structures in PBEsol, corrected for its size, and set against HSE06's band edges", "program": "VASP 6.6.1, with our DFT code for the band edges and the permittivity, and pydefect 0.10.1 for the correction"}, "notes": ["Charges from +2 to −2 were calculated, in a supercell of 112 atoms whose images lie 10.9 Å apart. There, at one mean-value k-point, away from Γ, VASP relaxed 39 defect structures with PBEsol, and then, with r²SCAN, the best at each charge that the defect held. A relaxation stops, often at its first step in the second functional, once it is predicted to gain under 4 meV more in the first or 8 meV in the second, and that gain is counted. One that runs out of steps may have up to 50 meV left. The size correction (after Kumagai and Oba) uses a static permittivity of 5.4 to 7.4 by axis.", "The remaining notes are on the crystal's structure and ground state.", "A real form can lie above another if it is made at high pressure or temperature. DFT can also misrank two forms, as r²SCAN puts rutile above anatase, and hcp Co above bcc.", "The gap in r²SCAN is typically 20 to 30% too narrow, by our tests."], "caution": "Some of these results are doubtful; see the notes after them.", "structure": {"cell": {"a": 12.033, "b": 4.343, "c": 6.583}, "sites": [["Sr", "4c", 0, 0.2382, 0.25], ["B", "8d", 0.1943, 0.3305, 0.6262], ["O", "8d", 0.091, 0.2364, 0.5944], ["O", "8d", 0.2112, 0.3503, 0.1471]], "relaxed_in": "r²SCAN", "starting_structure": "a measured one from the Crystallography Open Database"}, "values": {"stable_charges": null, "transition_levels": null, "formation_energy_with_fermi_level_at_valence_band_top_eV": null, "formation_energy_with_fermi_level_in_mid_gap_eV": null}, "ground_state": {"method": "r²SCAN", "program": "our DFT code", "energy_above_hull_meV_per_atom": 7, "magnetic_order": "none"}, "notes_on_the_results": {"notes": ["The band edges are HSE06's, by our DFT code, 6.8 eV apart. Aligned by the mean electrostatic potential, HSE06's valence-band top lies 0.86 eV below r²SCAN's, and its conduction-band bottom 0.35 eV above r²SCAN's, whose gap is 5.62 eV with the supercell's settings. Unless it is said below, a deep level stays put while those edges move, so its depth changes by that edge's shift.", "The defect's levels aren't settled, since at a charge of +2, +1 and 0 a run didn't finish or didn't settle.", "The study goes on without counting those runs of the defect, so none of the numbers below is settled. As the Fermi level rises through the gap, the defect's charge goes from 0 to −1, then −2. (0/−1) isn't settled: at a charge of 0, a state that holds its hole may be missing. (−1/−2) lies 2.69 eV above the valence-band top and 4.14 eV below the conduction-band bottom: its hole traps itself on a single O (one with 1 B and 2 Sr neighbours). That comes from the closed shell's own orbital, counted from the band edge, which avoids the self-interaction that spreads such a carrier. This level moves with that edge, so HSE06's shift is no part of its depth. It isn't known whether the defect can turn positive.", "At a charge of −2, its 8 nearest O (at first 2.52 to 2.73 Å away) move by 0.1 to 0.5 Å outwards. At a charge of −1 the defect has the trapped hole. 86% of its orbital is on one O. The O's bond to B, of 1.31 Å, lengthens by 0.06 Å, and its 2 bonds to Sr, of 2.40 to 2.60 Å, lengthen by between 0.26 and 0.35 Å. The O moves 0.29 Å relative to those neighbours.", "Formation energy, not settled: 2.34 eV with the Fermi level in mid-gap (6.23 eV or less at the valence-band top and −4.49 eV at the conduction-band bottom), under the conditions of growth that favour the defect most, with a chemical potential, counted from the element at 0 K, of −5.85 eV for Sr, in equilibrium with O₂ gas at 1000 K and 1 bar and solid SrB₄O₇ from the Materials Project. Under the conditions that favour it least, it costs 3.40 eV more. Where the energy is below zero, the defect would form until it had moved the Fermi level.", "At a charge of −1 the defect can capture an electron from the conduction-band bottom, which frees 4.14 eV. Its luminescence isn't settled, since its levels aren't, so these numbers are only for information. The atoms then move, by 3.6 amu^½ Å in mass-weighted distance, and give 1.42 eV to phonons, so the emission peaks at 2.72 eV. Of that relaxation, 0.38 eV is the correction for the cell's size, mostly for the ions' polarisation beyond it. The motion and its forces are only those within the cell. By the forces that set off that motion, the phonons' mean energy is 108 meV, and so the Huang–Rhys factor is 13. That makes the band 0.92 eV wide at half its height in the cold, and 0.94 eV at 300 K. The two states' parabolas cross 1.3 eV up, which is the classical barrier to capture without light. Any error in HSE06's gap passes into these energies.", "At a charge of +2, +1 and 0 at least one starting structure didn't settle, or rearranged the whole cell, and is left out. At a charge of 0 or above, the vacancy's holes can bond the anions around it in many ways. So further starting structures brought those anions together, or moved one towards the empty site. The most promising new structures, if any, were also relaxed in r²SCAN, and count where it finds them clearly lower. A still lower one isn't ruled out.", "These further numbers aren't settled. States at a charge of +1 and 0 aren't counted, since this method can't put a further, loosely held hole on the same footing as the trapped first one. If they are counted, then by r²SCAN's own states, at +2, +1, 0, −1 and −2, without the trapped one, (+1/0) lies 0.11 eV above the valence-band top, and (0/−1) lies 1.28 eV above the valence-band top.", "The remaining notes are on the crystal's structure and ground state.", "The crystal lies 7 meV per atom above another structure of this formula, one built by analogy with a form of SrB₂S₄, in space group P2_1/c."], "on_the_method": {"known_error": "This sort of defect wasn't checked systematically, but donors' levels deeper than 0.1 eV were 0.4 eV from measured ones on average, and anion vacancies' 0.6 eV; formation energies were 0.5 eV off for Schottky and Frenkel pairs, nearly all in halides, and a like calculation of neutral oxygen vacancies was 0.8 eV off."}}, "run_times": {"this_property": ["Our DFT code, r²SCAN single point (28 atoms, 24 k-points): 12 s on 4 vCPUs (Intel Xeon 6975P-C).", "Our DFT code, HSE06 single point with band energies (28 atoms, 30 k-points, bands at 1 k-point): 88 s on 16 vCPUs (AMD EPYC).", "Our DFT code, r²SCAN single point with band energies (28 atoms, 64 k-points, bands at 4 k-points): 18 s on 4 vCPUs (AMD EPYC).", "Our DFT code, r²SCAN DFPT Γ-point phonons, permittivity and Born charges with their ground state (28 atoms, 24 k-points, further k-points of its own for the field's response): 5 s on one H100 GPU.", "pydefect, finite-size charge corrections, 25 runs: 2 to 8 s each on 4 vCPUs (AMD EPYC), summing to 73 s.", "Its runs, timed or not, include those on the perfect crystal, and any on an element, but not those behind its hull of competing phases."]}}